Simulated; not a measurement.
{"formula": "Hf2Ga2Al", "space_group": "Fdd2", "property": "optical response and colour of a metal", "method": {"name": "r²SCAN", "program": "dft", "known_error": "In our tests on 21 metals, its reflectance near 633 nm missed the measured one by 4 percentage points in the median, but by 19 to 28 in copper, TiN and AuAl₂, and in an earlier test by 38 in VN."}, "notes": ["The spectrum is that of independent particles, without local fields or spin–orbit coupling. The free electrons' damping isn't calculated, but taken as 0.1 eV. The transitions between bands are smeared by 0.1 eV, and their lifetimes, which would smooth peaks and dips, are left out.", "A reflectance is a flat surface's at normal incidence, and the colour is that of its mirror reflection in daylight. They and ε are means over polarisations. The film is free-standing and has that mean ε, and the sunlight is AM1.5G. The sphere is far smaller than the wavelength, and a value for a range is a mean over photon energy.", "The lowest plasmon is taken as the first energy at which ε₁ rises through zero with an ε₂ under 2, or under 5 if that zero is sharp. The strongest peak of energy loss can lie far higher. Over 8 eV ε₁ often grazes zero, so the plasmon can be many eV wide, and another zero could have counted. Its energy hasn't been tested against measurement."], "structure": {"cell": {"a": 9.332, "b": 13.925, "c": 5.378}, "sites": [["Hf", "16b", 0.074, 0.1983, 0], ["Ga", "16b", 0.0708, 0.1198, 0.5129], ["Al", "8a", 0, 0, 0.1618]], "relaxed_in": "r²SCAN", "starting_structure": "a calculated one, made by putting other elements into a structure from the Materials Project or the Crystallography Open Database and relaxing it with the learned potential PET-OMat"}, "values": {"unscreened_plasma_energy_of_free_electrons_eV": 3.61, "least_unscreened_plasma_energy_over_polarisations_eV": 2.97, "polarisation_of_plasmon_and_onset": "along c", "lowest_plasmon_eV": 16.3, "interband_onset_eV": null, "reflectance_percent": {"450 nm": 47, "550 nm": 50, "633 nm": 52, "650 nm": 52}, "permittivity_at_633_nm": {"ε1": 3.9, "ε2": 21}, "interband_ε2": {"0.5 eV": 51, "0.75 eV": 32, "1 eV": 30, "1.25 eV": 20, "1.5 eV": 24, "2 eV": 20, "3 eV": 15, "5 eV": 12}, "colour_CIELAB": {"L*": 76, "a*": 0, "b*": 3, "C*": 3}, "sunlight_absorbed_by_an_opaque_piece_percent": 46, "daylight_through_a_10_nm_film_percent": 24, "width_of_hyperbolic_range_eV": 0.0, "absorption_of_a_small_sphere_in_water_um2_per_um3": {"400 to 700 nm": 13, "700 to 1350 nm": 5.4}, "mean_interband_ε2_from_800_to_2500_nm": 29}, "ground_state": {"method": "r²SCAN", "program": "dft", "energy_above_hull_meV_per_atom": 0, "magnetic_order": "none"}, "notes_on_the_results": {"notes": ["The free electrons' plasma energy is 3.61 eV (3.7 along a, 3.0 along b and 4.1 along c). The plasmon is given for light polarised along c, where the crystal conducts best. That polarisation's ε₁ first rises through zero at 1.20 eV, but with an ε₂ of 21 that is too damped to count as a plasmon. The lowest zero that is sharp, or has little loss, is the plasmon at 16.30 eV.", "For light polarised along c, the ε₂ of the transitions between bands is already over 1 at 0.3 eV, the lowest energy that is looked at, so no onset is given. A clear window, in which it stays under 1 just above the plasmon, is looked for only where the plasmon lies under 5 eV.", "The absorption of a small sphere of it in water has no strong, clear peak between 0.5 and 5 eV, but rises to 42 μm² per μm³ by 5 eV. The sphere's plasmon needs ε₁ near −3.5 and a small ε₂.", "From 3.92 eV to 4.23 eV, ε₁ is negative for one polarisation and positive for another, and that is the widest of several such stretches. But to count as hyperbolic it has to be larger in size than ε₂ in both, and no such range is 0.05 eV wide. Within that stretch it comes nearest at 4.06 eV, where ε is −1.9 + 15i along a, 1.8 + 15i along b and 0.78 + 16i along c."]}, "run_times": {"this_property": ["r²SCAN single point with independent-particle optics (10 atoms, 384 k-points, 192-point k-mesh for the optics, 154 bands, k·p interpolation between the k-points): 1.9 min on 4 vCPUs (AMD EPYC)."]}}